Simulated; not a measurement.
{"material": "amorphous Zr₈₃W₁₇ oxide", "nominal_atomic_percent": {"O": 68.45, "W": 5.36, "Zr": 26.18}, "how_its_cells_were_made": "The learned potential PET-MAD-S 1.6 cooled 6 melts of about 99 atoms (starting temperature 3300 to 4000 K) at 73 to 88 K/ps, with its pressure corrected to DFT's, to 45% of their starting temperature, and then to 300 K in a few ps. VASP, in r²SCAN+rVV10 without spin, then relaxed each glass's atoms and volume at 0 K. Springs kept the hot anions from pairing. So fast a quench leaves more disorder than a real glass has, and the composition may really crystallise or unmix.", "cell": "Number 1 of 6. One cell's values scatter about the glass's.", "atoms_in_the_cell": {"O": 67, "W": 5, "Zr": 26}, "structure": {"method": "A learned potential's quench, last relaxed in r²SCAN+rVV10 by our DFT code.", "cubic_cell_side_angstrom": 10.724, "positions_angstrom": {"O": [[9.82, 7.49, 0.18], [6.27, 10.68, 0.67], [8.44, 4.53, 7.35], [3.36, 7.86, 2.16], [7.71, 5.93, 9.9], [3.7, 3.15, 2.26], [4.05, 0.4, 2.13], [4.91, 5.76, 6.81], [4.36, 5.53, 1.0], [0.7, 2.39, 0.38], [8.05, 1.95, 4.99], [6.33, 1.14, 6.87], [1.62, 9.6, 6.63], [9.92, 0.27, 0.09], [7.95, 9.93, 4.97], [9.72, 4.15, 10.56], [8.63, 8.99, 7.33], [6.07, 7.53, 2.01], [1.73, 1.98, 5.46], [7.45, 8.55, 10.11], [8.09, 5.46, 1.81], [2.89, 3.65, 10.51], [0.64, 9.49, 2.45], [10.26, 6.13, 8.22], [6.13, 3.59, 7.09], [9.63, 7.31, 2.8], [9.13, 1.0, 7.85], [0.38, 3.4, 8.64], [2.45, 0.12, 0.03], [7.92, 2.67, 9.24], [1.36, 7.02, 3.73], [5.69, 4.05, 9.77], [1.48, 1.75, 3.02], [4.46, 8.92, 0.04], [3.39, 0.96, 7.62], [10.17, 5.66, 5.45], [10.7, 8.9, 8.67], [9.5, 3.63, 3.5], [5.27, 10.72, 9.1], [5.65, 9.1, 4.22], [3.15, 8.72, 4.76], [10.1, 2.97, 6.27], [4.85, 6.73, 9.24], [0.82, 0.76, 8.4], [5.48, 9.1, 6.86], [10.36, 0.26, 5.17], [4.64, 1.88, 10.54], [6.19, 3.55, 1.55], [1.73, 8.3, 10.71], [7.0, 0.86, 2.92], [5.57, 2.53, 4.24], [4.21, 0.53, 5.04], [1.53, 5.86, 1.11], [7.13, 4.56, 4.21], [2.03, 6.87, 6.51], [3.52, 3.43, 7.95], [7.75, 6.97, 4.79], [1.45, 4.46, 6.79], [10.48, 8.49, 5.32], [3.51, 3.87, 5.0], [3.41, 8.85, 8.37], [9.76, 0.76, 2.76], [4.81, 6.29, 4.16], [8.31, 9.25, 2.12], [7.09, 7.23, 7.8], [2.26, 5.87, 9.34], [8.37, 2.36, 1.18]], "W": [[1.54, 7.94, 5.21], [4.42, 3.75, 0.75], [10.3, 4.79, 6.99], [4.81, 7.8, 3.24], [4.49, 0.09, 0.46]], "Zr": [[8.85, 5.63, 3.78], [1.78, 9.68, 9.16], [9.61, 9.57, 3.71], [7.5, 2.85, 3.1], [9.87, 2.02, 9.67], [8.02, 7.4, 1.15], [0.64, 7.59, 1.63], [3.37, 7.05, 0.01], [6.32, 0.57, 4.8], [9.0, 7.69, 8.94], [7.18, 8.35, 5.98], [5.08, 1.97, 8.37], [0.98, 4.43, 10.51], [5.36, 4.45, 5.21], [7.7, 4.08, 0.13], [0.87, 0.68, 1.42], [10.24, 10.2, 7.05], [3.35, 2.13, 4.04], [3.07, 5.43, 7.61], [1.81, 2.37, 7.4], [8.01, 2.45, 6.97], [5.63, 8.69, 8.94], [8.14, 0.33, 1.25], [6.37, 5.38, 8.32], [10.58, 2.06, 4.36], [3.64, 9.95, 6.51]]}}, "density": {"method": "The volume that VASP's r²SCAN+rVV10 gave after the learned potential's quench.", "known_error": "It was 4% from the measured density (root mean square) in 45 oxide glasses and dense films.", "g_per_cm3": 5.87}, "thermal_conductivity": {"method": "Calculated by the harmonic theory of Allen and Feldman, in r²SCAN+rVV10 without spin, by our plane-wave PAW DFT code. That relaxed the cell's atoms again at its volume, to 0.003 eV/Å, and found its force constants by perturbation theory, at 500 eV and Γ. They were interpolated to 4×4×4 wavevectors, with the long-ranged forces of the Born charges. A mode's diffusivity sums its couplings to the others by the heat flux, and we gave that sum's delta function a Gaussian's standard deviation of 1.1 meV, which is four spacings of the lower half of the modes. The modes have Bose–Einstein statistics, and the structure is frozen at every temperature. Anharmonicity, the long free paths of sound waves, any electrons' heat and a film's interfaces are left out.", "known_error": "It usually reads low, and it failed its check on films. For about 55 bulk oxide glasses at room temperature, it gave a median 0.8 of the measured value, and 0.65 to 1.1 for eight in ten. About a quarter of those were measured as diffusivities, which we multiplied by our own heat capacities. For 19 oxide and nitride films the median was 0.8 too, but that range was 0.5 to 1.6, and it predicted the changes between one laboratory's films no better than assuming none. In–Zn and In–Ga–Zn oxides read 0.45 to 0.75, and no oxide of Hf or Zr could be checked. Other temperatures are nearly unchecked, and the cold values can be much lower still, as Si₃N₄'s was at 100 K.", "at_300_k_w_per_m_k": 0.994, "along_x_y_and_z_at_300_k_w_per_m_k": [1.02, 0.964, 0.992], "by_temperature_w_per_m_k": {"100 K": 0.489, "150 K": 0.689, "200 K": 0.828, "250 K": 0.925, "300 K": 0.994, "400 K": 1.08, "500 K": 1.12, "600 K": 1.15}}, "dielectric_response": {"method": "Perturbation theory in r²SCAN+rVV10 by our DFT code, on a shifted 2×2×2 mesh, with the ions' part from the harmonic modes at Γ. One soft mode can dominate that part in a cell.", "known_error": "These weren't themselves checked against measurements. In 356 oxide cells both constants were a median 2% above those of a method in VASP, whose static constant erred by about 25% against measured oxides. That one was 1.6 to 1.8 times too high for five of nine films with much La or Zr, and only 0.4 to 0.6 of the four highest measured constants, those of Nb₂O₅, SrTa₂O₆, LaLuO₃ and a bismuth borate.", "electronic_dielectric_constant": 4.75, "static_dielectric_constant": 23.8, "mean_born_charges_e": {"O": -2.54, "W": 6.18, "Zr": 5.37}}, "run_times": ["r²SCAN+rVV10 relaxation, perturbation theory with a field and Allen–Feldman sums in our DFT code (98 atoms): 544 s on 16 vCPUs (AMD EPYC)."]}